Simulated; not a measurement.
{"molecule": "MoCl2(NCMe)", "what": "The cross section and rate for the ionisation of (acetonitrile)dichloromolybdenum by electrons, with its polarisability, in the gas", "formula": "C2H3Cl2MoN", "ligands": {"NCMe": "acetonitrile"}, "about": "Each species is calculated as one molecule in vacuum, in its lowest form found. Molecules are chosen to fill series, and some have never been made.", "note": "MoCl2(NCMe) has 1 further Mo–C contact at a bonding distance (1.98 Å).", "series": ["The ions of MCl2(NCMe), in the gas", "The ions of MoCl2L (L neutral), in the gas", "The ions of MoClₙ(NCMe), in the gas", "The ions of MoCl2(NCMe)ₙ, in the gas"], "method": {"structure": "The lowest form found of the neutral, a triplet, from starts that the learned potential OrbMol-v2 proposed. It was relaxed in ωB97X-D3(BJ), in PySCF.", "cross_section": "The binary-encounter-Bethe (BEB) model of Kim and Rudd (Phys. Rev. A 50, 3954), a formula with no fitted constant, on the binding and kinetic energies of Hartree–Fock orbitals from PySCF 2.15.1. Those are in def2-TZVP. The level with the largest share (60%) of the orbital that ωB97X-D3(BJ)'s ion lacks is moved to ωB97M-V's vertical ionisation energy, as is any that lies above that, and the others keep Hartree–Fock's energies, which are often too deep. The rates depend strongly on those levels, so they're rougher than the peak. It's the total over all the ions that a collision gives, but leaves out excitation followed by autoionisation. Orbitals of like energies are listed together. Atoms beyond Ne have that basis uncontracted, and SBKJC core potentials, after Huo and Kim (Chem. Phys. Lett. 319, 576). Ionisation from those cores is left out.", "on_G₀W₀'s_levels": "The same sum, on ωB97X-D3(BJ)'s orbitals in that basis, with their binding energies from PySCF's G₀W₀ (density-fitted, by analytic continuation), and with no level moved. Each estimates a band of the photoelectron spectrum, without spin–orbit coupling, though beyond about 20 eV a real band often breaks up into satellites. Levels that DFT puts deeper than 40 eV only keep DFT's energies, and are marked so. A level's make-up is Löwdin's, in the free atoms' orbitals. Each spin has levels of its own, which only roughly stand for the ion's multiplets.", "dipole_and_polarisability": "ωB97M-V without its VV10 term, in PySCF, with all electrons in x2c-TZVPPall and diffuse functions. The polarisability is the electronic part alone, from the dipole in small static fields."}, "checks_against_measurements": ["On 1 measured peak cross section of a transition metal's compound, BEB on Hartree–Fock's levels is off by 0.30 Å² (2.0%), but that is too few to judge. BEB on G₀W₀'s levels is off by 9.7%.", "The rates, and the cross sections away from the peak, aren't checked.", "On 23 measured first photoelectron bands of transition metals' compounds (mostly closed shells), G₀W₀ is off by a mean of 0.25 eV (2.6%) and at most 0.7 eV, which passes the limit of 5% that was set beforehand. Their deeper levels aren't checked.", "On 16 measured polarisabilities (of hydrides, halides, three metallocenes and OsO4), ωB97M-V is off by a mean of 0.31 Å³ (3.6%), which passes the limit of 6% that was set beforehand, as do its trends. It had no case like this one, so this counts as unchecked."], "vertical_ionisation_energy_eV": {"ωB97M-V": 8.49, "PBE0-D3(BJ)": 8.46, "r²SCAN-D4": 8.26, "B2GP-PLYP-D3(BJ)": 8.4, "CCSD(T)": 8.47}, "Hartree–Fock_orbitals_[binding_eV,kinetic_eV,electrons]": [[10.6, 44.2, 2], [10.8, 50.9, 1, "moved to the ionisation energy"], [11.4, 44.7, 1], [12.3, 25.6, 2], [12.7, 22.7, 2], [12.9, 26.4, 1], [13.0, 23.2, 1], [13.2, 29.7, 2], [13.3, 26.3, 1], [14.2, 39.4, 1], [14.4, 29.0, 2], [14.7, 28.7, 1], [14.7, 33.3, 2], [14.8, 39.0, 1], [16.7, 42.7, 2], [17.1, 27.2, 3], [17.7, 31.9, 1], [20.0, 44.2, 2], [28.0, 38.2, 2], [29.1, 15.9, 4], [33.8, 56.2, 2], [48.9, 51.1, 1], [51.1, 49.5, 2], [54.7, 49.6, 3], [82.2, 33.1, 1], [85.5, 32.6, 1], [307.3, 435.9, 4], [424.8, 602.1, 2]], "BEB_cross_section_Å²": {"10 eV": 0.109, "12 eV": 0.41, "15 eV": 1.88, "20 eV": 5.52, "30 eV": 10.7, "50 eV": 15.0, "70 eV": 16.0, "100 eV": 15.7, "200 eV": 12.6, "500 eV": 7.41, "1000 eV": 4.5}, "its_peak": {"eV": 76, "Å²": 16.1}, "BEB_rate_coefficient_for_Maxwellian_electrons_m³_per_s": {"kT = 2 eV": {"value": 3.2e-16, "with_the_methods'_highest_and_lowest_ionisation_energies": [3.2e-16, 3.4e-16]}, "kT = 3 eV": {"value": 2.8e-15, "with_the_methods'_highest_and_lowest_ionisation_energies": [2.8e-15, 2.8e-15]}, "kT = 5 eV": {"value": 1.9e-14, "with_the_methods'_highest_and_lowest_ionisation_energies": [1.9e-14, 2e-14]}, "kT = 10 eV": {"value": 1.1e-13, "with_the_methods'_highest_and_lowest_ionisation_energies": [1.1e-13, 1.1e-13]}}, "on_G₀W₀'s_levels": {"G₀W₀_levels_[binding_eV,kinetic_eV,electrons,make-up]": [[8.6, 50.1, 2, "66% Mo 4d, 22% Cl 3p"], [9.4, 46.3, 1, "36% Mo 4d, 28% N 2p"], [9.9, 45.8, 1, "44% Mo 4d, 20% N 2p"], [11.7, 24.8, 3, "90% Cl 3p"], [12.1, 24.2, 2, "87% Cl 3p"], [12.1, 26.2, 2, "79% Cl 3p"], [12.5, 30.3, 3, "59% Cl 3p"], [13.2, 40.7, 2, "34% N 2p, 27% C 2p"], [13.5, 27.0, 2, "77% Cl 3p"], [13.7, 32.1, 2, "32% Cl 3p, 22% Mo 4d"], [14.6, 44.5, 2, "34% N 2p, 30% C 2p"], [15.9, 27.5, 2, "60% C 2p, 22% H 1s"], [16.0, 30.4, 2, "58% C 2p, 20% H 1s"], [17.7, 43.6, 2, "36% C 2p, 21% C 2s"], [24.5, 16.0, 4, "90% Cl 3s"], [24.5, 39.4, 2, "46% C 2s, 25% H 1s"], [28.4, 56.9, 2, "40% N 2s, 27% C 2s"], [44.8, 50.8, 1, "99% Mo 4p", "DFT's"], [46.4, 49.5, 2, "96% Mo 4p", "DFT's"], [47.5, 49.8, 3, "97% Mo 4p", "DFT's"], [73.8, 33.1, 2, "96% Mo 4s", "DFT's"], [281.2, 435.4, 4, "99% C 1s", "DFT's"], [393.2, 601.4, 2, "100% N 1s", "DFT's"]], "BEB_cross_section_Å²": {"10 eV": 0.233, "12 eV": 0.789, "15 eV": 3.11, "20 eV": 7.49, "30 eV": 13.3, "50 eV": 17.9, "70 eV": 18.7, "100 eV": 18.1, "200 eV": 14.3, "500 eV": 8.35, "1000 eV": 5.05}, "its_peak": {"eV": 72, "Å²": 18.7}, "BEB_rate_coefficient_for_Maxwellian_electrons_m³_per_s": {"kT = 2 eV": 5.4e-16, "kT = 3 eV": 4.2e-15, "kT = 5 eV": 2.7e-14, "kT = 10 eV": 1.4e-13}, "agreement": "Its first level, at 8.59 eV, is 1% above ωB97M-V's vertical ionisation energy without its spin–orbit shift. Its peak is 17% above that on Hartree–Fock's levels, and its rate at kT = 3 eV is 53% above theirs."}, "in_ωB97M-V": {"dipole_moment_D": 3.01, "mean_polarisability_Å³": 14.7}, "atoms_in_ωB97X-D3(BJ)_Å": "Mo 0.000 0.000 0.000; Cl 1.953 -0.465 -1.027; Cl -1.933 -1.039 -0.520; C -0.438 3.310 0.393; C -0.196 1.867 0.616; N 0.044 1.115 1.595; H -1.388 3.443 -0.126; H -0.446 3.857 1.337; H 0.346 3.704 -0.257", "run_times": ["ωB97X-D3(BJ) relaxations of a neutral species, with its vibrations, and its single points in four functionals and with spin–orbit coupling, and its ions at that structure, its Hartree–Fock orbitals and its dipole in small fields, in PySCF (9 atoms): 1,335 s on 8 vCPUs (AMD EPYC).", "ωB97X-D3(BJ) single points of a neutral and its cation, with the neutral's Hartree–Fock orbitals and G0W0 levels, in PySCF (9 atoms): 205 s on 4 vCPUs (Intel Xeon)."]}